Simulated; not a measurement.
{"formula": "GdVO4", "space_group": "I4_1/a", "property": "magnetic ordering temperature, exchange couplings and magnons", "method": {"name": "r²SCAN fit to collinear orders' energies, with a classical Monte Carlo", "program": "The DFT code and UppASD 6.0.2", "known_error": "Our tests had too few crystals with such spins to give its error."}, "notes": ["The couplings are from the energies of collinear orders, with the relaxed crystal held. 12 runs were made, in cells of up to 24 atoms. The k-meshes have 32 to 75 points.", "The magnons are from linear spin-wave theory without anisotropy.", "The Curie–Weiss temperature is much rougher than an ordering temperature, and can have the wrong sign where couplings compete.", "A coupling's neighbours are the number of such pairs that an atom of its first site has, on average.", "With the same couplings, quantum spins S would have mean-field and Curie–Weiss temperatures (S + 1)/S times as large as these classical ones.", "The model leaves out the spins' dipolar energy, which matters where they order at a few kelvin.", "The remaining notes are on the crystal's structure and ground state.", "In a wide-gap oxide of Ti, V, Nb, Ta, Mo or W, the gap in r²SCAN is typically 0 to 15% below the measured edge of absorption, by our tests.", "r²SCAN can choose the wrong magnetic order, or give one to a crystal that really has none."], "structure": {"origin_choice": 2, "cell": {"a": 5.071, "c": 11.374}, "sites": [["Gd", "4a", 0, 0.25, 0.125], ["V", "4b", 0, 0.25, 0.625], ["O", "16f", 0.1409, 0.0016, 0.2952]], "relaxed_in": "r²SCAN", "starting_structure": "a guess, made by putting other elements into another crystal's structure, and relaxing or resizing it with learned potentials"}, "values": {"neel_temperature_K": 2.2, "mean_field_temperature_K": 3.6, "curie_weiss_temperature_K": -4.5, "model_keeps_the_order": true, "magnon_bandwidth_meV": 0.29, "fastest_magnon_speed_km_per_s": 0.12, "slowest_magnon_speed_km_per_s": 0.07, "mean_spins_with_what_they_induce_μB": {"Gd": 7.0}, "chief_couplings": [{"pair": "Gd–Gd", "distance_Å": 3.81, "neighbours": 4, "spins": "opposed", "J_meV": -0.25}, {"pair": "Gd–Gd", "distance_Å": 5.07, "neighbours": 4, "spins": "parallel", "J_meV": -0.02}, {"pair": "Gd–Gd", "distance_Å": 6.34, "neighbours": 4, "spins": "opposed", "J_meV": -0.01}, {"pair": "Gd–Gd", "distance_Å": 6.72, "neighbours": 8, "spins": "parallel", "J_meV": 0.0}, {"pair": "Gd–Gd", "distance_Å": 7.17, "neighbours": 4, "spins": "parallel", "J_meV": 0.0}]}, "measured": ["Measured on GdVO4 (zircon type, I41/amd): Néel temperature 2.4 K.", "Measured on GdVO4 (zircon, I41/amd): Néel temperature 2.5 K (magnetic measurements)."], "ground_state": {"method": "r²SCAN", "program": "dft", "energy_above_hull_meV_per_atom": 22, "magnetic_order": "antiferromagnetic"}, "notes_on_the_results": {"notes": ["They are fitted to E = −Σ J e·e over pairs of unit vectors, so a positive J favours parallel spins. There are 5 couplings, out to 7.2 Å, which take in those of longer bonds. The fit has no separate term for one bond within that reach. The fit misses the energies by 0.00 meV per spin, where those energies span 1.0 meV per spin.", "All of one atom's couplings add up to: Gd +0.93 meV. In such a sum each counts as positive where it favours this order. In the model, parallel spins lie 1.0 meV per spin above this order, with the structure held.", "In the model this order is stable against every small turn, so no spiral, canting or other order lies lower.", "The remaining notes are on the crystal's structure and ground state.", "The crystal lies 22 meV per atom above another structure of this formula, a measured one (COD 1527824) in space group I4_1/amd."]}, "run_times": {"this_property": ["r²SCAN single point, 7 runs (spin-polarised): from 13 s (12 atoms, 75 k-points) to 55 s (24 atoms, 32 k-points) on 4 vCPUs (AMD EPYC), summing to 3.4 min.", "r²SCAN single point, 5 runs (24 atoms, spin-polarised): from 10 s to 19 s (both of those: 40 k-points) on 16 vCPUs (AMD EPYC), summing to 67 s.", "UppASD, classical Heisenberg Monte Carlo temperature scan with the model's ground state and spin waves (2 spins and 24 couplings per cell, supercells of some thousands of spins): 23 s on 16 vCPUs (AMD EPYC).", "Together these used 38 vCPU-minutes."]}}